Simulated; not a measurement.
{"formula": "Cu2ZnSnSe4", "space_group": "I-42m", "property": "each d shell's own U and V, and the gap and moments with them", "method": {"name": "linear response for U and V in r²SCAN, starting from the crystal as relaxed in r²SCAN", "program": "dft", "settings": {"element": "Cu"}, "run_in": "r²SCAN+U+V", "as_run": ["Linear response in the DFT code, in r²SCAN, gives this crystal no U. Cu has a full d shell, with every orbital at least 97% filled, and a full shell barely responds to a shift of its levels, so that a U from it would mean nothing."], "in_general": "U, the repulsion within a d shell, and V, that with the ligands' p shells, come from their occupations' response to shifted levels, self-consistently in r²SCAN, on the ground state's structure and magnetic order. A U belongs to its functional and orbitals, here the 2+ ions'. Gaps missed measured ones by 0.4 eV on average in chlorides, bromides and chalcogenides, and 1 in oxides. MnF₂'s is over 3 eV too narrow. The DFT code calculates the states, their responses and each U and V. Our own scripts take means, gaps and orbitals' shares from its outputs, and the middle of any V that it gives only as a range."}, "structure": {"cell": {"a": 5.689, "c": 11.422}, "sites": [["Cu", "4d", 0, 0.5, 0.25], ["Zn", "2a", 0, 0, 0], ["Sn", "2b", 0, 0, 0.5], ["Se", "8i", 0.2411, 0.2411, 0.1342]], "relaxed_in": "r²SCAN", "starting_structure": "a calculated one from the Materials Project"}, "values": {"mean_U_by_linear_response_in_r²SCAN_in_eV": null, "mean_V_to_the_ligands_by_linear_response_in_r²SCAN_in_eV": null, "band_gap_by_r²SCAN+U+V_in_eV": null, "band_gap_by_r²SCAN+U_with_its_own_U_and_no_V_in_eV": null, "largest_moment_of_an_atom_by_r²SCAN+U+V_in_μB": null}, "notes_on_the_results": {"notes": ["Linear response in the DFT code, in r²SCAN, gives this crystal no U. Cu has a full d shell, with every orbital at least 97% filled, and a full shell barely responds to a shift of its levels, so that a U from it would mean nothing."], "on_the_method": {"caveats": ["This is the stannite ordering. Neutron studies find the kesterite ordering, with Cu and Zn partly mixed."]}}, "run_times": {"this_calculation": ["r²SCAN+U+V ground state (8 atoms, 16 k-points): 2 s on 16 vCPUs (AMD EPYC)."]}}